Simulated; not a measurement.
{"material": "amorphous Zn₀.₉Ta₀.₁O₀.₇N₀.₃ on GaN", "family": "amorphous insulators on GaN and silicon carbide", "design": {"channel": "GaN", "host": "Zn", "guest": "Ta", "share": 0.1, "nitrogen": 0.3}, "what": "one periodic stack of amorphous Zn₀.₉Ta₀.₁O₀.₇N₀.₃ and GaN(0001), with two interfaces", "formula": "Ga120Ta7Zn63H18N143O55", "method": "Quenched from the melt with the learned potential PET-MAD, and partly relaxed in r²SCAN with the channel's inner planes held. The barriers use this stack's line-up, HSE06 edges for the channel, and dielectric-dependent PBE0 edges for the vibrating glass. The channel is two mirrored halves, whose backs are capped with hydrogen and face each other across a gap.", "check_against_measurements": {"summary": "Barriers for holes were compared with 18 photoemission values from three groups, mostly of simple oxides on GaN. A change of insulator within one group's values was 0.63 eV off, against 1.03 eV for predicting no change, but among the metal oxides alone it was hardly better than predicting no change. Barriers for electrons failed the same check (1.6 eV off, no better than no change), and oxynitrides, the interface's own dipole and the other properties are unchecked.", "properties": {"barrier for holes": {"bar": "missed, with an error in a change of 0.63 eV, where 0.5 was allowed and predicting no change gives 1.03", "least_change_taken_as_resolved": "0.65 eV"}}, "failed": {"barrier for electrons": "an error in a change of 1.63 eV, against a bar of 0.50 and 1.60 for predicting no change"}}, "known_limit": "Against 12 measured cases on GaN and SiC, ten of this method's conduction edges were within about 0.8 eV, as often high as low. MgO's was about 3 eV too low, and that of an oxide of Al and Ti 1.5 eV too high. So a change in the barrier for electrons between insulators was no better than predicting none.", "caveats": ["By our own rule, a cell is partly crystallised if its cations' strongest Bragg peak is over half a perfect crystal's. Glassy ones have 0.15 to 0.4 of it, and some lie between.", "The hybrid's gaps of these glasses can miss those of real films by about 2 eV either way. Silica's is 9.9 eV against a measured 8.9 (Afanas'ev and Stesmans, 2000), and MgO's barriers on GaN are 2.3 eV for holes and 0.1 for electrons, against a measured 1.2 and 2.8 (Supardan and colleagues, 2019)."], "against_photoemission": "This very pair wasn't compared. In the check's ZnO on GaN, the barrier for holes is 0.71 eV below one group's measured value. Nitrogen moves the valence edge, and this design may miss by another amount.", "quench_ps": 14.1, "partly_crystallised": false, "strongest_bragg_peak_of_the_cations": 0.305, "barriers_ev": {"electrons": -0.102, "holes": -0.451}, "r2scan_gap_at_one_k_point_ev": 1.198, "largest_force_left_ev_angstrom": 0.138, "structure_from_learned_potential": {"lattice_angstrom": [[9.567, 5.524, 0.0], [-9.567, 5.524, 0.0], [0.0, 0.0, 49.735]], "sites_fractional": [["Ga", 0.0061, 0.5051, 0.5649], ["Ga", 0.1655, 0.8332, 0.5639], ["Ga", 0.9998, 0.9996, 0.563], ["Ga", 0.1637, 0.3338, 0.5638], ["Ga", 0.3378, 0.668, 0.5634], ["Ga", 0.3332, 0.168, 0.5649], ["Ga", 0.4986, 0.5017, 0.5629], ["Ga", 0.6658, 0.8359, 0.5639], ["Ga", 0.5008, 0.9989, 0.5639], ["Ga", 0.6681, 0.3347, 0.5657], ["Ga", 0.8314, 0.6707, 0.5639], ["Ga", 0.8324, 0.1693, 0.5649], ["N", 0.1715, 0.6704, 0.5514], ["N", 0.3329, 0.0003, 0.5516], ["N", 0.1665, 0.1661, 0.5509], ["N", 0.3324, 0.5004, 0.5506], ["N", 0.5013, 0.8343, 0.5506], ["N", 0.5013, 0.3346, 0.5517], ["N", 0.666, 0.6696, 0.5514], ["N", 0.8332, 0.0008, 0.5515], ["N", 0.6648, 0.1681, 0.5513], ["N", 0.8347, 0.5037, 0.5522], ["N", 0.9996, 0.8327, 0.5512], ["N", 0.9979, 0.3359, 0.5506], ["Ga", 0.1671, 0.6667, 0.5119], ["Ga", 0.3335, 0.0003, 0.5121], ["Ga", 0.1671, 0.167, 0.5118], ["Ga", 0.3328, 0.4998, 0.5116], ["Ga", 0.5002, 0.8335, 0.5115], ["Ga", 0.5004, 0.333, 0.5122], ["Ga", 0.6667, 0.6672, 0.5118], ["Ga", 0.8333, 0.0006, 0.512], ["Ga", 0.6668, 0.1673, 0.5122], ["Ga", 0.8334, 0.4998, 0.5125], ["Ga", 0.0001, 0.8332, 0.5117], ["Ga", 0.9995, 0.3335, 0.5119], ["N", 0.0, 0.5, 0.4991], ["N", 0.1667, 0.8333, 0.4991], ["N", 0.0, 0.0, 0.4991], ["N", 0.1667, 0.3333, 0.4991], ["N", 0.3333, 0.6667, 0.4991], ["N", 0.3333, 0.1667, 0.4991], ["N", 0.5, 0.5, 0.4991], ["N", 0.6667, 0.8333, 0.4991], ["N", 0.5, 0.0, 0.4991], ["N", 0.6667, 0.3333, 0.4991], ["N", 0.8333, 0.6667, 0.4991], ["N", 0.8333, 0.1667, 0.4991], ["Ga", 0.0, 0.5, 0.4597], ["Ga", 0.1667, 0.8333, 0.4597], ["Ga", 0.0, 0.0, 0.4597], ["Ga", 0.1667, 0.3333, 0.4597], ["Ga", 0.3333, 0.6667, 0.4597], ["Ga", 0.3333, 0.1667, 0.4597], ["Ga", 0.5, 0.5, 0.4597], ["Ga", 0.6667, 0.8333, 0.4597], ["Ga", 0.5, 0.0, 0.4597], ["Ga", 0.6667, 0.3333, 0.4597], ["Ga", 0.8333, 0.6667, 0.4597], ["Ga", 0.8333, 0.1667, 0.4597], ["N", 0.1667, 0.6667, 0.4468], ["N", 0.3333, 1.0, 0.4468], ["N", 0.1667, 0.1667, 0.4468], ["N", 0.3333, 0.5, 0.4468], ["N", 0.5, 0.8333, 0.4468], ["N", 0.5, 0.3333, 0.4468], ["N", 0.6667, 0.6667, 0.4468], ["N", 0.8333, 1.0, 0.4468], ["N", 0.6667, 0.1667, 0.4468], ["N", 0.8333, 0.5, 0.4468], ["N", 0.0, 0.8333, 0.4468], ["N", 1.0, 0.3333, 0.4468], ["Ga", 0.1667, 0.6667, 0.4075], ["Ga", 0.3333, 1.0, 0.4075], ["Ga", 0.1667, 0.1667, 0.4075], ["Ga", 0.3333, 0.5, 0.4075], ["Ga", 0.5, 0.8333, 0.4075], ["Ga", 0.5, 0.3333, 0.4075], ["Ga", 0.6667, 0.6667, 0.4075], ["Ga", 0.8333, 1.0, 0.4075], ["Ga", 0.6667, 0.1667, 0.4075], ["Ga", 0.8333, 0.5, 0.4075], ["Ga", 0.0, 0.8333, 0.4075], ["Ga", 1.0, 0.3333, 0.4075], ["N", 0.0, 0.5, 0.3946], ["N", 0.1667, 0.8333, 0.3946], ["N", 0.0, 0.0, 0.3946], ["N", 0.1667, 0.3333, 0.3946], ["N", 0.3333, 0.6667, 0.3946], ["N", 0.3333, 0.1667, 0.3946], ["N", 0.5, 0.5, 0.3946], ["N", 0.6667, 0.8333, 0.3946], ["N", 0.5, 0.0, 0.3946], ["N", 0.6667, 0.3333, 0.3946], ["N", 0.8333, 0.6667, 0.3946], ["N", 0.8333, 0.1667, 0.3946], ["Ga", 0.0, 0.5, 0.3553], ["Ga", 0.1667, 0.8333, 0.3553], ["Ga", 0.0, 0.0, 0.3553], ["Ga", 0.1667, 0.3333, 0.3553], ["Ga", 0.3333, 0.6667, 0.3553], ["Ga", 0.3333, 0.1667, 0.3553], ["Ga", 0.5, 0.5, 0.3553], ["Ga", 0.6667, 0.8333, 0.3553], ["Ga", 0.5, 0.0, 0.3553], ["Ga", 0.6667, 0.3333, 0.3553], ["Ga", 0.8333, 0.6667, 0.3553], ["Ga", 0.8333, 0.1667, 0.3553], ["N", 0.1667, 0.6667, 0.3424], ["N", 0.3333, 1.0, 0.3424], ["N", 0.1667, 0.1667, 0.3424], ["N", 0.3333, 0.5, 0.3424], ["N", 0.5, 0.8333, 0.3424], ["N", 0.5, 0.3333, 0.3424], ["N", 0.6667, 0.6667, 0.3424], ["N", 0.8333, 1.0, 0.3424], ["N", 0.6667, 0.1667, 0.3424], ["N", 0.8333, 0.5, 0.3424], ["N", 0.0, 0.8333, 0.3424], ["N", 1.0, 0.3333, 0.3424], ["H", 0.3333, 1.0, 0.3219], ["H", 0.1667, 0.1667, 0.3219], ["H", 0.3333, 0.5, 0.3219], ["H", 0.5, 0.8333, 0.3219], ["H", 0.6667, 0.6667, 0.3219], ["H", 0.6667, 0.1667, 0.3219], ["H", 0.8333, 0.5, 0.3219], ["H", 0.0, 0.8333, 0.3219], ["H", 1.0, 0.3333, 0.3219], ["Ga", 0.9974, 0.5008, 0.9976], ["Ga", 0.1684, 0.8367, 0.9991], ["Ga", 0.004, 0.0029, 0.9989], ["Ga", 0.1694, 0.3376, 0.9995], ["Ga", 0.3323, 0.6693, 0.0007], ["Ga", 0.3415, 0.1742, 0.9978], ["Ga", 0.5042, 0.5078, 0.9992], ["Ga", 0.6693, 0.834, 0.0006], ["Ga", 0.4999, 0.0007, 0.0018], ["Ga", 0.6682, 0.3376, 0.007], ["Ga", 0.8379, 0.6739, 0.9989], ["Ga", 0.8396, 0.1709, 0.0021], ["N", 0.1642, 0.6678, 0.0123], ["N", 0.3353, 0.0036, 0.0125], ["N", 0.1712, 0.1708, 0.0123], ["N", 0.3349, 0.5034, 0.0131], ["N", 0.5017, 0.8347, 0.0129], ["N", 0.5029, 0.3401, 0.0132], ["N", 0.6718, 0.671, 0.013], ["N", 0.8363, 0.002, 0.0129], ["N", 0.6689, 0.1692, 0.0132], ["N", 0.8348, 0.5051, 0.0129], ["N", 0.0035, 0.837, 0.0126], ["N", 0.0029, 0.3382, 0.0128], ["Ga", 0.1662, 0.6669, 0.0517], ["Ga", 0.3325, 0.0004, 0.052], ["Ga", 0.1671, 0.1672, 0.0515], ["Ga", 0.3333, 0.5001, 0.0521], ["Ga", 0.5001, 0.8325, 0.0525], ["Ga", 0.4979, 0.3339, 0.0529], ["Ga", 0.6675, 0.6669, 0.0521], ["Ga", 0.8344, 0.9996, 0.0523], ["Ga", 0.667, 0.1657, 0.0534], ["Ga", 0.836, 0.503, 0.0528], ["Ga", 0.0008, 0.8342, 0.0519], ["Ga", 0.0017, 0.335, 0.0522], ["N", 0.0, 0.5, 0.0651], ["N", 0.1667, 0.8333, 0.0651], ["N", 0.0, 0.0, 0.0651], ["N", 0.1667, 0.3333, 0.0651], ["N", 0.3333, 0.6667, 0.0651], ["N", 0.3333, 0.1667, 0.0651], ["N", 0.5, 0.5, 0.0651], ["N", 0.6667, 0.8333, 0.0651], ["N", 0.5, 0.0, 0.0651], ["N", 0.6667, 0.3333, 0.0651], ["N", 0.8333, 0.6667, 0.0651], ["N", 0.8333, 0.1667, 0.0651], ["Ga", 0.0, 0.5, 0.1044], ["Ga", 0.1667, 0.8333, 0.1044], ["Ga", 0.0, 0.0, 0.1044], ["Ga", 0.1667, 0.3333, 0.1044], ["Ga", 0.3333, 0.6667, 0.1044], ["Ga", 0.3333, 0.1667, 0.1044], ["Ga", 0.5, 0.5, 0.1044], ["Ga", 0.6667, 0.8333, 0.1044], ["Ga", 0.5, 0.0, 0.1044], ["Ga", 0.6667, 0.3333, 0.1044], ["Ga", 0.8333, 0.6667, 0.1044], ["Ga", 0.8333, 0.1667, 0.1044], ["N", 0.1667, 0.6667, 0.1173], ["N", 0.3333, 1.0, 0.1173], ["N", 0.1667, 0.1667, 0.1173], ["N", 0.3333, 0.5, 0.1173], ["N", 0.5, 0.8333, 0.1173], ["N", 0.5, 0.3333, 0.1173], ["N", 0.6667, 0.6667, 0.1173], ["N", 0.8333, 1.0, 0.1173], ["N", 0.6667, 0.1667, 0.1173], ["N", 0.8333, 0.5, 0.1173], ["N", 0.0, 0.8333, 0.1173], ["N", 1.0, 0.3333, 0.1173], ["Ga", 0.1667, 0.6667, 0.1567], ["Ga", 0.3333, 1.0, 0.1567], ["Ga", 0.1667, 0.1667, 0.1567], ["Ga", 0.3333, 0.5, 0.1567], ["Ga", 0.5, 0.8333, 0.1567], ["Ga", 0.5, 0.3333, 0.1567], ["Ga", 0.6667, 0.6667, 0.1567], ["Ga", 0.8333, 1.0, 0.1567], ["Ga", 0.6667, 0.1667, 0.1567], ["Ga", 0.8333, 0.5, 0.1567], ["Ga", 0.0, 0.8333, 0.1567], ["Ga", 1.0, 0.3333, 0.1567], ["N", 0.0, 0.5, 0.1695], ["N", 0.1667, 0.8333, 0.1695], ["N", 0.0, 0.0, 0.1695], ["N", 0.1667, 0.3333, 0.1695], ["N", 0.3333, 0.6667, 0.1695], ["N", 0.3333, 0.1667, 0.1695], ["N", 0.5, 0.5, 0.1695], ["N", 0.6667, 0.8333, 0.1695], ["N", 0.5, 0.0, 0.1695], ["N", 0.6667, 0.3333, 0.1695], ["N", 0.8333, 0.6667, 0.1695], ["N", 0.8333, 0.1667, 0.1695], ["Ga", 0.0, 0.5, 0.2089], ["Ga", 0.1667, 0.8333, 0.2089], ["Ga", 0.0, 0.0, 0.2089], ["Ga", 0.1667, 0.3333, 0.2089], ["Ga", 0.3333, 0.6667, 0.2089], ["Ga", 0.3333, 0.1667, 0.2089], ["Ga", 0.5, 0.5, 0.2089], ["Ga", 0.6667, 0.8333, 0.2089], ["Ga", 0.5, 0.0, 0.2089], ["Ga", 0.6667, 0.3333, 0.2089], ["Ga", 0.8333, 0.6667, 0.2089], ["Ga", 0.8333, 0.1667, 0.2089], ["N", 0.1667, 0.6667, 0.2218], ["N", 0.3333, 1.0, 0.2218], ["N", 0.1667, 0.1667, 0.2218], ["N", 0.3333, 0.5, 0.2218], ["N", 0.5, 0.8333, 0.2218], ["N", 0.5, 0.3333, 0.2218], ["N", 0.6667, 0.6667, 0.2218], ["N", 0.8333, 1.0, 0.2218], ["N", 0.6667, 0.1667, 0.2218], ["N", 0.8333, 0.5, 0.2218], ["N", 0.0, 0.8333, 0.2218], ["N", 1.0, 0.3333, 0.2218], ["H", 0.3333, 1.0, 0.2423], ["H", 0.1667, 0.1667, 0.2423], ["H", 0.3333, 0.5, 0.2423], ["H", 0.5, 0.8333, 0.2423], ["H", 0.6667, 0.6667, 0.2423], ["H", 0.6667, 0.1667, 0.2423], ["H", 0.8333, 0.5, 0.2423], ["H", 0.0, 0.8333, 0.2423], ["H", 1.0, 0.3333, 0.2423], ["N", 0.1562, 0.3303, 0.6016], ["Zn", 0.8999, 0.8503, 0.7962], ["Ta", 0.8422, 0.1526, 0.8858], ["O", 0.5757, 0.4402, 0.757], ["Ta", 0.5037, 0.84, 0.6258], ["Zn", 0.6516, 0.6526, 0.6219], ["N", 0.6869, 0.0349, 0.9105], ["O", 0.8892, 0.5944, 0.7575], ["Zn", 0.0033, 0.341, 0.9452], ["O", 0.4968, 0.5048, 0.6007], ["O", 0.5578, 0.7168, 0.6487], ["O", 0.0872, 0.4856, 0.7718], ["O", 0.6191, 0.9366, 0.7526], ["O", 0.3534, 0.509, 0.9102], ["Zn", 0.343, 0.0075, 0.9467], ["Zn", 0.7317, 0.1359, 0.7469], ["Zn", 0.6046, 0.7666, 0.6896], ["Zn", 0.793, 0.6628, 0.6755], ["Zn", 0.0419, 0.7008, 0.8911], ["Zn", 0.6732, 0.6304, 0.94], ["O", 0.9976, 0.989, 0.6014], ["O", 0.9936, 0.7443, 0.8102], ["Zn", 0.1284, 0.3003, 0.6714], ["O", 0.0169, 0.0077, 0.9618], ["O", 0.3233, 0.4123, 0.7955], ["O", 0.9795, 0.815, 0.6595], ["Zn", 0.6606, 0.5435, 0.8906], ["Zn", 0.9002, 0.4026, 0.7011], ["Zn", 0.2273, 0.9923, 0.8989], ["O", 0.7275, 0.9856, 0.7032], ["Zn", 0.0521, 0.9687, 0.6845], ["O", 0.1763, 0.839, 0.9612], ["O", 0.732, 0.7307, 0.9058], ["Zn", 0.3824, 0.48, 0.8734], ["N", 0.5539, 0.5147, 0.8583], ["Zn", 0.6073, 0.6657, 0.834], ["Zn", 0.5558, 0.8443, 0.7864], ["Zn", 0.1797, 0.6724, 0.6178], ["Zn", 0.3202, 0.4788, 0.6172], ["Zn", 0.5016, 0.2771, 0.9307], ["O", 0.4807, 0.3441, 0.7015], ["O", 0.1628, 0.8348, 0.6025], ["Zn", 0.999, 0.8327, 0.6208], ["O", 0.9967, 0.5608, 0.8629], ["Zn", 0.5348, 0.3771, 0.8334], ["Zn", 0.0908, 0.677, 0.8317], ["N", 0.9476, 0.1795, 0.755], ["Zn", 0.6626, 0.1662, 0.614], ["N", 0.2996, 0.4334, 0.6564], ["O", 0.8731, 0.532, 0.6769], ["N", 0.6658, 0.4477, 0.9227], ["N", 0.5041, 0.5361, 0.9622], ["N", 0.4097, 0.0907, 0.9099], ["Zn", 0.0469, 0.0758, 0.7648], ["N", 0.671, 0.3426, 0.6059], ["Zn", 0.4178, 0.896, 0.6848], ["Zn", 0.1593, 0.9542, 0.8195], ["O", 0.235, 0.3975, 0.7288], ["N", 0.7545, 0.2642, 0.7792], ["O", 0.32, 0.7636, 0.6464], ["O", 0.7739, 0.2296, 0.8617], ["Zn", 0.1865, 0.1769, 0.953], ["Zn", 0.8858, 0.8871, 0.8891], ["Zn", 0.5584, 0.211, 0.7006], ["Zn", 0.5329, 0.5565, 0.7794], ["O", 0.2647, 0.8131, 0.7508], ["Zn", 0.8907, 0.7401, 0.7343], ["Zn", 0.2682, 0.4877, 0.7648], ["Ta", 0.6764, 0.0092, 0.948], ["O", 0.5808, 0.9627, 0.6558], ["O", 0.6579, 0.8366, 0.6025], ["O", 0.1543, 0.6376, 0.9084], ["N", 0.4981, 0.9833, 0.6028], ["Zn", 0.5979, 0.5192, 0.7225], ["Zn", 0.0012, 0.8461, 0.9424], ["O", 0.3177, 0.6629, 0.9626], ["O", 0.4475, 0.6628, 0.764], ["O", 0.8905, 0.8847, 0.757], ["N", 0.1732, 0.3438, 0.9601], ["Zn", 0.3395, 0.0041, 0.6113], ["Zn", 0.2186, 0.4582, 0.8228], ["Zn", 0.8218, 0.5809, 0.7976], ["Zn", 0.8424, 0.0111, 0.6147], ["Zn", 0.1215, 0.4875, 0.8855], ["O", 0.7082, 0.6811, 0.8004], ["Zn", 0.9934, 0.3387, 0.6109], ["O", 0.6761, 0.8549, 0.9627], ["N", 0.8285, 0.1673, 0.603], ["Zn", 0.8251, 0.4899, 0.9426], ["O", 0.0785, 0.5706, 0.7135], ["Zn", 0.8461, 0.5135, 0.6093], ["O", 0.8267, 0.6786, 0.6027], ["Zn", 0.087, 0.6452, 0.7523], ["N", 0.3589, 0.182, 0.9602], ["O", 0.2483, 0.8839, 0.8398], ["O", 0.0674, 0.848, 0.7128], ["N", 0.0166, 0.5197, 0.6038], ["N", 0.4148, 0.7311, 0.7006], ["Ta", 0.402, 0.8444, 0.8327], ["O", 0.638, 0.5104, 0.6513], ["O", 0.8665, 0.0314, 0.6531], ["Zn", 0.0006, 0.1118, 0.8343], ["N", 0.3303, 0.1655, 0.6043], ["O", 0.725, 0.4218, 0.8211], ["Zn", 0.4227, 0.7974, 0.7391], ["Zn", 0.2921, 0.2181, 0.79], ["Zn", 0.2532, 0.9632, 0.7331], ["O", 0.3955, 0.0317, 0.7031], ["O", 0.9814, 0.3025, 0.9064], ["O", 0.1334, 0.1542, 0.6959], ["Zn", 0.7446, 0.8808, 0.7353], ["O", 0.475, 0.8905, 0.8663], ["Zn", 0.4977, 0.335, 0.6123], ["O", 0.4378, 0.2203, 0.8115], ["O", 0.3581, 0.6743, 0.6015], ["O", 0.6857, 0.2188, 0.6663], ["Zn", 0.8297, 0.4104, 0.8493], ["O", 0.2513, 0.6533, 0.8238], ["O", 0.7263, 0.2835, 0.723], ["Ta", 0.3402, 0.515, 0.9467], ["O", 0.8488, 0.6844, 0.9618], ["Zn", 0.1652, 0.171, 0.6107], ["Zn", 0.2464, 0.5606, 0.7126], ["N", 0.9766, 0.4891, 0.9599], ["O", 0.2405, 0.1253, 0.7518], ["Ta", 0.7832, 0.1073, 0.674], ["Zn", 0.4556, 0.4237, 0.6689], ["N", 0.0728, 0.0492, 0.8051], ["O", 0.8297, 0.1655, 0.9637], ["O", 0.0066, 0.2805, 0.8157], ["Zn", 0.51, 0.0166, 0.8938], ["N", 0.7211, 0.7037, 0.7091], ["N", 0.9545, 0.2693, 0.6871], ["Zn", 0.3549, 0.62, 0.6664], ["Zn", 0.727, 0.3966, 0.7553], ["Ta", 0.9454, 0.3032, 0.7819], ["O", 0.2031, 0.4204, 0.8604], ["Zn", 0.3003, 0.2548, 0.7214], ["Zn", 0.1438, 0.6585, 0.946], ["N", 0.0397, 0.863, 0.9029], ["O", 0.5363, 0.7788, 0.8223], ["Zn", 0.035, 0.2382, 0.7205], ["N", 0.9099, 0.0458, 0.8681], ["Zn", 0.5861, 0.1879, 0.8009], ["Zn", 0.7242, 0.3943, 0.6533], ["O", 0.5172, 0.0038, 0.9634], ["O", 0.4954, 0.9819, 0.8059], ["Zn", 0.0439, 0.6951, 0.6903]]}, "structure_after_r2scan": {"lattice_angstrom": [[9.567, 5.524, 0.0], [-9.567, 5.524, 0.0], [0.0, 0.0, 49.735]], "sites_fractional": [["Ga", 0.0028, 0.503, 0.5652], ["Ga", 0.1638, 0.8315, 0.5643], ["Ga", 0.9975, 0.9973, 0.5634], ["Ga", 0.1612, 0.3317, 0.5639], ["Ga", 0.3359, 0.6665, 0.5637], ["Ga", 0.3312, 0.1658, 0.5653], ["Ga", 0.4966, 0.4996, 0.5632], ["Ga", 0.6631, 0.8336, 0.5643], ["Ga", 0.5007, 0.9978, 0.5647], ["Ga", 0.6652, 0.3316, 0.5656], ["Ga", 0.8291, 0.6681, 0.5642], ["Ga", 0.83, 0.1671, 0.5652], ["N", 0.1693, 0.6685, 0.5516], ["N", 0.3321, 0.9986, 0.552], ["N", 0.1645, 0.1641, 0.5511], ["N", 0.3307, 0.499, 0.5508], ["N", 0.4995, 0.8329, 0.5508], ["N", 0.4984, 0.3326, 0.5516], ["N", 0.664, 0.6678, 0.5515], ["N", 0.8311, 0.9985, 0.5516], ["N", 0.6632, 0.1658, 0.5512], ["N", 0.8325, 0.5018, 0.5521], ["N", 0.9978, 0.8308, 0.5514], ["N", 0.9959, 0.3344, 0.5507], ["Ga", 0.1669, 0.6666, 0.5122], ["Ga", 0.3336, 0.0002, 0.5125], ["Ga", 0.1669, 0.1667, 0.5121], ["Ga", 0.3327, 0.4998, 0.5118], ["Ga", 0.5001, 0.8337, 0.5118], ["Ga", 0.5, 0.3328, 0.5123], ["Ga", 0.6665, 0.6672, 0.512], ["Ga", 0.833, 0.0003, 0.5122], ["Ga", 0.6664, 0.1668, 0.5123], ["Ga", 0.8333, 0.4998, 0.5126], ["Ga", 0.9998, 0.833, 0.5119], ["Ga", 0.9992, 0.3335, 0.5121], ["N", 0.0, 0.5, 0.4991], ["N", 0.1667, 0.8333, 0.4991], ["N", 0.0, 0.0, 0.4991], ["N", 0.1667, 0.3333, 0.4991], ["N", 0.3333, 0.6667, 0.4991], ["N", 0.3333, 0.1667, 0.4991], ["N", 0.5, 0.5, 0.4991], ["N", 0.6667, 0.8333, 0.4991], ["N", 0.5, 0.0, 0.4991], ["N", 0.6667, 0.3333, 0.4991], ["N", 0.8333, 0.6667, 0.4991], ["N", 0.8333, 0.1667, 0.4991], ["Ga", 0.0, 0.5, 0.4597], ["Ga", 0.1667, 0.8333, 0.4597], ["Ga", 0.0, 0.0, 0.4597], ["Ga", 0.1667, 0.3333, 0.4597], ["Ga", 0.3333, 0.6667, 0.4597], ["Ga", 0.3333, 0.1667, 0.4597], ["Ga", 0.5, 0.5, 0.4597], ["Ga", 0.6667, 0.8333, 0.4597], ["Ga", 0.5, 0.0, 0.4597], ["Ga", 0.6667, 0.3333, 0.4597], ["Ga", 0.8333, 0.6667, 0.4597], ["Ga", 0.8333, 0.1667, 0.4597], ["N", 0.1667, 0.6667, 0.4468], ["N", 0.3333, 1.0, 0.4468], ["N", 0.1667, 0.1667, 0.4468], ["N", 0.3333, 0.5, 0.4468], ["N", 0.5, 0.8333, 0.4468], ["N", 0.5, 0.3333, 0.4468], ["N", 0.6667, 0.6667, 0.4468], ["N", 0.8333, 1.0, 0.4468], ["N", 0.6667, 0.1667, 0.4468], ["N", 0.8333, 0.5, 0.4468], ["N", 0.0, 0.8333, 0.4468], ["N", 1.0, 0.3333, 0.4468], ["Ga", 0.1667, 0.6667, 0.4075], ["Ga", 0.3333, 1.0, 0.4075], ["Ga", 0.1667, 0.1667, 0.4075], ["Ga", 0.3333, 0.5, 0.4075], ["Ga", 0.5, 0.8333, 0.4075], ["Ga", 0.5, 0.3333, 0.4075], ["Ga", 0.6667, 0.6667, 0.4075], ["Ga", 0.8333, 1.0, 0.4075], ["Ga", 0.6667, 0.1667, 0.4075], ["Ga", 0.8333, 0.5, 0.4075], ["Ga", 0.0, 0.8333, 0.4075], ["Ga", 1.0, 0.3333, 0.4075], ["N", 0.0, 0.5, 0.3946], ["N", 0.1667, 0.8333, 0.3946], ["N", 0.0, 0.0, 0.3946], ["N", 0.1667, 0.3333, 0.3946], ["N", 0.3333, 0.6667, 0.3946], ["N", 0.3333, 0.1667, 0.3946], ["N", 0.5, 0.5, 0.3946], ["N", 0.6667, 0.8333, 0.3946], ["N", 0.5, 0.0, 0.3946], ["N", 0.6667, 0.3333, 0.3946], ["N", 0.8333, 0.6667, 0.3946], ["N", 0.8333, 0.1667, 0.3946], ["Ga", 0.0, 0.5, 0.3553], ["Ga", 0.1667, 0.8333, 0.3553], ["Ga", 0.0, 0.0, 0.3553], ["Ga", 0.1667, 0.3333, 0.3553], ["Ga", 0.3333, 0.6667, 0.3553], ["Ga", 0.3333, 0.1667, 0.3553], ["Ga", 0.5, 0.5, 0.3553], ["Ga", 0.6667, 0.8333, 0.3553], ["Ga", 0.5, 0.0, 0.3553], ["Ga", 0.6667, 0.3333, 0.3553], ["Ga", 0.8333, 0.6667, 0.3553], ["Ga", 0.8333, 0.1667, 0.3553], ["N", 0.1667, 0.6667, 0.3424], ["N", 0.3333, 1.0, 0.3424], ["N", 0.1667, 0.1667, 0.3424], ["N", 0.3333, 0.5, 0.3424], ["N", 0.5, 0.8333, 0.3424], ["N", 0.5, 0.3333, 0.3424], ["N", 0.6667, 0.6667, 0.3424], ["N", 0.8333, 1.0, 0.3424], ["N", 0.6667, 0.1667, 0.3424], ["N", 0.8333, 0.5, 0.3424], ["N", 0.0, 0.8333, 0.3424], ["N", 1.0, 0.3333, 0.3424], ["H", 0.3333, 1.0, 0.3219], ["H", 0.1667, 0.1667, 0.3219], ["H", 0.3333, 0.5, 0.3219], ["H", 0.5, 0.8333, 0.3219], ["H", 0.6667, 0.6667, 0.3219], ["H", 0.6667, 0.1667, 0.3219], ["H", 0.8333, 0.5, 0.3219], ["H", 0.0, 0.8333, 0.3219], ["H", 1.0, 0.3333, 0.3219], ["Ga", 0.9966, 0.4965, 0.9976], ["Ga", 0.1667, 0.8318, 0.999], ["Ga", 0.0028, 0.9985, 0.9984], ["Ga", 0.1687, 0.3334, 0.9992], ["Ga", 0.3317, 0.6659, 0.0002], ["Ga", 0.3403, 0.1693, 0.9974], ["Ga", 0.5029, 0.504, 0.999], ["Ga", 0.6686, 0.8305, 0.0005], ["Ga", 0.4988, 0.9975, 0.0015], ["Ga", 0.6678, 0.335, 0.0064], ["Ga", 0.8364, 0.6698, 0.9985], ["Ga", 0.839, 0.1678, 0.0018], ["N", 0.1641, 0.6642, 0.0123], ["N", 0.3343, 0.9994, 0.0125], ["N", 0.1701, 0.1667, 0.0121], ["N", 0.3342, 0.5006, 0.0131], ["N", 0.501, 0.8317, 0.0128], ["N", 0.5017, 0.3363, 0.0131], ["N", 0.6704, 0.6675, 0.0129], ["N", 0.8358, 0.999, 0.0128], ["N", 0.6683, 0.1664, 0.013], ["N", 0.8347, 0.5023, 0.013], ["N", 0.0023, 0.8332, 0.0126], ["N", 0.0023, 0.3342, 0.0129], ["Ga", 0.1662, 0.6666, 0.0516], ["Ga", 0.3323, 0.9999, 0.0518], ["Ga", 0.1669, 0.1667, 0.0513], ["Ga", 0.333, 0.4998, 0.052], ["Ga", 0.4998, 0.8322, 0.0522], ["Ga", 0.4979, 0.3336, 0.0525], ["Ga", 0.6674, 0.6665, 0.0519], ["Ga", 0.8345, 0.9994, 0.0521], ["Ga", 0.6669, 0.1655, 0.0531], ["Ga", 0.8358, 0.5027, 0.0525], ["Ga", 0.0005, 0.8338, 0.0516], ["Ga", 0.0016, 0.3346, 0.052], ["N", 0.0, 0.5, 0.0651], ["N", 0.1667, 0.8333, 0.0651], ["N", 0.0, 0.0, 0.0651], ["N", 0.1667, 0.3333, 0.0651], ["N", 0.3333, 0.6667, 0.0651], ["N", 0.3333, 0.1667, 0.0651], ["N", 0.5, 0.5, 0.0651], ["N", 0.6667, 0.8333, 0.0651], ["N", 0.5, 0.0, 0.0651], ["N", 0.6667, 0.3333, 0.0651], ["N", 0.8333, 0.6667, 0.0651], ["N", 0.8333, 0.1667, 0.0651], ["Ga", 0.0, 0.5, 0.1044], ["Ga", 0.1667, 0.8333, 0.1044], ["Ga", 0.0, 0.0, 0.1044], ["Ga", 0.1667, 0.3333, 0.1044], ["Ga", 0.3333, 0.6667, 0.1044], ["Ga", 0.3333, 0.1667, 0.1044], ["Ga", 0.5, 0.5, 0.1044], ["Ga", 0.6667, 0.8333, 0.1044], ["Ga", 0.5, 0.0, 0.1044], ["Ga", 0.6667, 0.3333, 0.1044], ["Ga", 0.8333, 0.6667, 0.1044], ["Ga", 0.8333, 0.1667, 0.1044], ["N", 0.1667, 0.6667, 0.1173], ["N", 0.3333, 1.0, 0.1173], ["N", 0.1667, 0.1667, 0.1173], ["N", 0.3333, 0.5, 0.1173], ["N", 0.5, 0.8333, 0.1173], ["N", 0.5, 0.3333, 0.1173], ["N", 0.6667, 0.6667, 0.1173], ["N", 0.8333, 1.0, 0.1173], ["N", 0.6667, 0.1667, 0.1173], ["N", 0.8333, 0.5, 0.1173], ["N", 0.0, 0.8333, 0.1173], ["N", 1.0, 0.3333, 0.1173], ["Ga", 0.1667, 0.6667, 0.1567], ["Ga", 0.3333, 1.0, 0.1567], ["Ga", 0.1667, 0.1667, 0.1567], ["Ga", 0.3333, 0.5, 0.1567], ["Ga", 0.5, 0.8333, 0.1567], ["Ga", 0.5, 0.3333, 0.1567], ["Ga", 0.6667, 0.6667, 0.1567], ["Ga", 0.8333, 1.0, 0.1567], ["Ga", 0.6667, 0.1667, 0.1567], ["Ga", 0.8333, 0.5, 0.1567], ["Ga", 0.0, 0.8333, 0.1567], ["Ga", 1.0, 0.3333, 0.1567], ["N", 0.0, 0.5, 0.1695], ["N", 0.1667, 0.8333, 0.1695], ["N", 0.0, 0.0, 0.1695], ["N", 0.1667, 0.3333, 0.1695], ["N", 0.3333, 0.6667, 0.1695], ["N", 0.3333, 0.1667, 0.1695], ["N", 0.5, 0.5, 0.1695], ["N", 0.6667, 0.8333, 0.1695], ["N", 0.5, 0.0, 0.1695], ["N", 0.6667, 0.3333, 0.1695], ["N", 0.8333, 0.6667, 0.1695], ["N", 0.8333, 0.1667, 0.1695], ["Ga", 0.0, 0.5, 0.2089], ["Ga", 0.1667, 0.8333, 0.2089], ["Ga", 0.0, 0.0, 0.2089], ["Ga", 0.1667, 0.3333, 0.2089], ["Ga", 0.3333, 0.6667, 0.2089], ["Ga", 0.3333, 0.1667, 0.2089], ["Ga", 0.5, 0.5, 0.2089], ["Ga", 0.6667, 0.8333, 0.2089], ["Ga", 0.5, 0.0, 0.2089], ["Ga", 0.6667, 0.3333, 0.2089], ["Ga", 0.8333, 0.6667, 0.2089], ["Ga", 0.8333, 0.1667, 0.2089], ["N", 0.1667, 0.6667, 0.2218], ["N", 0.3333, 1.0, 0.2218], ["N", 0.1667, 0.1667, 0.2218], ["N", 0.3333, 0.5, 0.2218], ["N", 0.5, 0.8333, 0.2218], ["N", 0.5, 0.3333, 0.2218], ["N", 0.6667, 0.6667, 0.2218], ["N", 0.8333, 1.0, 0.2218], ["N", 0.6667, 0.1667, 0.2218], ["N", 0.8333, 0.5, 0.2218], ["N", 0.0, 0.8333, 0.2218], ["N", 1.0, 0.3333, 0.2218], ["H", 0.3333, 1.0, 0.2423], ["H", 0.1667, 0.1667, 0.2423], ["H", 0.3333, 0.5, 0.2423], ["H", 0.5, 0.8333, 0.2423], ["H", 0.6667, 0.6667, 0.2423], ["H", 0.6667, 0.1667, 0.2423], ["H", 0.8333, 0.5, 0.2423], ["H", 0.0, 0.8333, 0.2423], ["H", 1.0, 0.3333, 0.2423], ["N", 0.1532, 0.3277, 0.6015], ["Zn", 0.889, 0.8201, 0.7971], ["Ta", 0.8375, 0.1336, 0.8859], ["O", 0.5638, 0.4162, 0.7562], ["Ta", 0.4958, 0.8338, 0.6267], ["Zn", 0.6479, 0.6498, 0.622], ["N", 0.6842, 0.0178, 0.911], ["O", 0.8755, 0.5688, 0.7567], ["Zn", 0.0015, 0.3317, 0.9446], ["O", 0.4936, 0.5016, 0.6008], ["O", 0.5545, 0.7126, 0.6489], ["O", 0.0763, 0.4629, 0.7723], ["O", 0.6089, 0.9129, 0.7536], ["O", 0.3505, 0.4893, 0.9099], ["Zn", 0.3378, 0.9938, 0.9463], ["Zn", 0.7244, 0.1109, 0.7454], ["Zn", 0.5975, 0.7604, 0.6896], ["Zn", 0.791, 0.6618, 0.6762], ["Zn", 0.0365, 0.6786, 0.8907], ["Zn", 0.6682, 0.6113, 0.9392], ["O", 0.9938, 0.9855, 0.6017], ["O", 0.9898, 0.7118, 0.8084], ["Zn", 0.1219, 0.2922, 0.6708], ["O", 0.0155, 0.9982, 0.9615], ["O", 0.3147, 0.3862, 0.7954], ["O", 0.9716, 0.8057, 0.6593], ["Zn", 0.6536, 0.5171, 0.8899], ["Zn", 0.8945, 0.388, 0.7019], ["Zn", 0.2219, 0.9691, 0.8984], ["O", 0.7151, 0.979, 0.7042], ["Zn", 0.0495, 0.9557, 0.6847], ["O", 0.1727, 0.8273, 0.9614], ["O", 0.7237, 0.7055, 0.9045], ["Zn", 0.3724, 0.449, 0.8733], ["N", 0.5425, 0.4803, 0.858], ["Zn", 0.5956, 0.6345, 0.8346], ["Zn", 0.5505, 0.8213, 0.7874], ["Zn", 0.1731, 0.6674, 0.6182], ["Zn", 0.3169, 0.4775, 0.6172], ["Zn", 0.4985, 0.2584, 0.9302], ["O", 0.4719, 0.3338, 0.7014], ["O", 0.1594, 0.8319, 0.6027], ["Zn", 0.9941, 0.8274, 0.6208], ["O", 0.9909, 0.536, 0.8629], ["Zn", 0.5244, 0.3451, 0.8327], ["Zn", 0.0865, 0.6493, 0.8311], ["N", 0.9407, 0.1581, 0.7548], ["Zn", 0.6631, 0.1662, 0.617], ["N", 0.2941, 0.4256, 0.6559], ["O", 0.8638, 0.5234, 0.6801], ["N", 0.6647, 0.4288, 0.9227], ["N", 0.4994, 0.5233, 0.9619], ["N", 0.4051, 0.0736, 0.9093], ["Zn", 0.0334, 0.0519, 0.7664], ["N", 0.6652, 0.3368, 0.6046], ["Zn", 0.4058, 0.8823, 0.6862], ["Zn", 0.1523, 0.9258, 0.8188], ["O", 0.2276, 0.38, 0.7291], ["N", 0.7434, 0.2376, 0.7777], ["O", 0.3101, 0.7521, 0.6469], ["O", 0.7622, 0.2036, 0.8618], ["Zn", 0.1856, 0.1689, 0.9524], ["Zn", 0.878, 0.8652, 0.8892], ["Zn", 0.5362, 0.1956, 0.7044], ["Zn", 0.5253, 0.5334, 0.7798], ["O", 0.253, 0.7932, 0.7516], ["Zn", 0.8802, 0.7211, 0.7354], ["Zn", 0.2586, 0.4658, 0.7656], ["Ta", 0.6734, 0.9989, 0.9485], ["O", 0.5635, 0.95, 0.6579], ["O", 0.6507, 0.8311, 0.6027], ["O", 0.1526, 0.6184, 0.9082], ["N", 0.4975, 0.9804, 0.6036], ["Zn", 0.589, 0.5092, 0.7231], ["Zn", 0.9969, 0.8327, 0.9421], ["O", 0.3172, 0.6544, 0.9624], ["O", 0.4385, 0.6395, 0.7647], ["O", 0.8759, 0.8611, 0.7582], ["N", 0.1721, 0.3362, 0.9602], ["Zn", 0.3382, 0.0007, 0.6119], ["Zn", 0.21, 0.4271, 0.8234], ["Zn", 0.8127, 0.55, 0.7974], ["Zn", 0.8357, 0.0042, 0.6148], ["Zn", 0.1156, 0.4667, 0.885], ["O", 0.6996, 0.6488, 0.8012], ["Zn", 0.9886, 0.3337, 0.6115], ["O", 0.6737, 0.8441, 0.9628], ["N", 0.8242, 0.1617, 0.603], ["Zn", 0.8226, 0.4726, 0.9425], ["O", 0.0732, 0.552, 0.7145], ["Zn", 0.8372, 0.5056, 0.6103], ["O", 0.8216, 0.6746, 0.6028], ["Zn", 0.0754, 0.6244, 0.7537], ["N", 0.3566, 0.1701, 0.9599], ["O", 0.2416, 0.8573, 0.8398], ["O", 0.056, 0.8328, 0.7135], ["N", 0.0099, 0.5153, 0.6042], ["N", 0.4064, 0.7188, 0.7013], ["Ta", 0.3955, 0.8166, 0.834], ["O", 0.6354, 0.5056, 0.6519], ["O", 0.849, 0.011, 0.6535], ["Zn", 0.9932, 0.0856, 0.8343], ["N", 0.3273, 0.1617, 0.6048], ["O", 0.7156, 0.3897, 0.8208], ["Zn", 0.413, 0.778, 0.7406], ["Zn", 0.2918, 0.1971, 0.7882], ["Zn", 0.2394, 0.9434, 0.7347], ["O", 0.3767, 0.0168, 0.7035], ["O", 0.9763, 0.2847, 0.9063], ["O", 0.1283, 0.1419, 0.6949], ["Zn", 0.7311, 0.8568, 0.7356], ["O", 0.463, 0.8589, 0.8681], ["Zn", 0.4956, 0.3323, 0.6128], ["O", 0.4277, 0.1891, 0.8105], ["O", 0.3529, 0.6708, 0.6017], ["O", 0.6942, 0.2112, 0.6596], ["Zn", 0.8228, 0.3864, 0.8493], ["O", 0.2481, 0.6245, 0.8246], ["O", 0.7132, 0.259, 0.7213], ["Ta", 0.3379, 0.5052, 0.9461], ["O", 0.8438, 0.6732, 0.9617], ["Zn", 0.1619, 0.1683, 0.6112], ["Zn", 0.2431, 0.5449, 0.7134], ["N", 0.9755, 0.4793, 0.9602], ["O", 0.231, 0.1071, 0.7517], ["Ta", 0.7744, 0.0956, 0.6739], ["Zn", 0.4506, 0.4174, 0.6688], ["N", 0.0593, 0.0161, 0.8054], ["O", 0.8275, 0.1564, 0.9637], ["O", 0.9948, 0.2529, 0.8154], ["Zn", 0.5067, 0.9969, 0.8938], ["N", 0.7111, 0.6944, 0.7096], ["N", 0.9478, 0.2555, 0.6871], ["Zn", 0.3465, 0.6109, 0.6668], ["Zn", 0.7137, 0.37, 0.7549], ["Ta", 0.9354, 0.2796, 0.7817], ["O", 0.1912, 0.3879, 0.8609], ["Zn", 0.2898, 0.238, 0.7211], ["Zn", 0.1417, 0.6484, 0.9454], ["N", 0.0338, 0.8412, 0.9027], ["O", 0.5345, 0.7558, 0.8233], ["Zn", 0.0272, 0.219, 0.7203], ["N", 0.9062, 0.0267, 0.8687], ["Zn", 0.5802, 0.1594, 0.8009], ["Zn", 0.7192, 0.3906, 0.6564], ["O", 0.515, 0.9973, 0.9635], ["O", 0.4902, 0.9553, 0.8075], ["Zn", 0.0395, 0.6791, 0.693]]}, "definitions": "The barrier for holes is the channel's valence edge less the insulator's, and that for electrons is the insulator's conduction edge less the channel's. By our own rule, the glass's valence edge passes over one filled level for every 20 anions, which in oxides usually puts it 0.2 to 0.7 eV under the highest, and with nitrogen can put it further. Its conduction edge passes over up to as many empty levels that are spread over fewer than ten atoms.", "run_times": ["r²SCAN and HSE06 on the channel's crystal (4 atoms): 11 s on 16 vCPUs (Intel Xeon).", "melt, quench and vibrations of the glass with PET-MAD, 6 runs (140 atoms): 3,930 to 4,071 s each on 4 vCPUs (AMD EPYC).", "r²SCAN relaxation of the glass in the DFT code, 6 runs (140 atoms): 336 to 2,081 s each on 16 vCPUs (AMD EPYC, Intel Xeon).", "levels of the glass in the DFT code, once with HSE06 and twice with dielectric-dependent PBE0, 6 runs (140 atoms): 704 to 1,153 s each on 16 vCPUs (AMD EPYC).", "melt and quench of the insulator on the channel with PET-MAD, 10 runs (316 atoms): 930 to 1,971 s each on 16 vCPUs (AMD EPYC, Intel Xeon).", "r²SCAN relaxation of the stack in the DFT code, 10 runs (406 atoms): 478 to 844 s each on 16 vCPUs (AMD EPYC, Intel Xeon)."]}